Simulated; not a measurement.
{"formula": "KSnVSe4", "space_group": "Pm", "property": "Mössbauer parameters", "of": {"nucleus": "119Sn"}, "method": {"name": "r²SCAN+rVV10", "program": "dft", "known_error": "In our tests its isomer shifts missed 27 measured ones by 0.12 mm/s on average, and its splittings were typically a quarter off, and too large for tin(II)."}, "notes": ["The parameters are for atoms at rest. Velocities are for the γ ray of 23.87 keV. The splitting has the sign of eQVzz, for the excited level's tabulated quadrupole moment Q of −132 mb (Stone, IAEA, INDC(NDS)-0833, 2021).", "The hyperfine field rests on the calculated magnetic order, leaves out its orbital and dipolar parts, and isn't given as a value. At Sb in Pd₂MnSb it was 15% too large (Phys. Rev. C 13, OSTI 7362589).", "The isomer shift is against CaSnO₃ or SnO₂, from the density at the nucleus by a straight line that is fitted to the measured shifts of 27 sites. How well it ranks similar crystals hasn't been tested.", "Spin–orbit coupling is left out, which can move the gradients at and beside Sn. In our tests it moved some heavy elements' by next to nothing, and Bi's in Bi₂Se₃ by over half.", "The gradients are those of the magnetic state, whose order, uneven filling of the orbitals or slight distortion can give a site a gradient or an asymmetry that the structure's symmetry forbids.", "The remaining notes are on the crystal's structure and ground state.", "Without a U, the gap in r²SCAN+rVV10 of a compound with moments on an open d shell can be several times too narrow.", "r²SCAN+rVV10 can choose the wrong magnetic order, or give one to a crystal that really has none."], "values": {"sites": {"Sn": {"isomer_shift_mm_per_s": 1.55, "quadrupole_splitting_mm_per_s": -0.18, "Vzz_1e21_V_per_m2": 2.16, "asymmetry": 0.2, "Vzz_axis": "at 85° to its shortest bond (to Se)", "contact_hyperfine_field_T": null}}}, "structure": {"cell": {"a": 6.624, "b": 3.772, "c": 8.145, "beta": 106.6}, "sites": [["K", "1a", 0, 0, 0], ["Sn", "1b", 0.3414, 0.5, 0.4947], ["V", "1a", 0.8431, 0, 0.4924], ["Se", "1a", 0.2295, 0, 0.6878], ["Se", "1a", 0.4566, 0, 0.3013], ["Se", "1b", 0.7525, 0.5, 0.6766], ["Se", "1b", 0.9315, 0.5, 0.3072]], "relaxed_in": "r²SCAN+rVV10", "starting_structure": "a calculated one, made by putting other elements into a structure from the Materials Project or the Crystallography Open Database and relaxing it with the learned potential PET-OMat"}, "ground_state": {"method": "r²SCAN+rVV10", "program": "dft", "energy_above_hull_meV_per_atom": 17, "magnetic_order": "antiferromagnetic"}, "notes_on_the_results": {"notes": ["At Sn the calculation gives a contact hyperfine field of zero.", "By Löwdin's projections, Sn's valence shell holds 1.29 s and 2.05 p electrons, of which the p orbital along the axis of Vzz holds 0.68 electrons, and the two across it 0.69 each on average. These counts move charge from anions to cations, so they compare only between sites with like neighbours, and to about 0.03 electron. In our tests an imbalance of under 0.2 electron followed the gradient poorly. In a few test crystals an s electron was worth about +3.6 mm/s of shift, and a p electron −0.4."]}, "run_times": {"this_property": ["r²SCAN+rVV10 single point with electric field gradients (14 atoms, 100 k-points, spin-polarised): 47 s on 16 vCPUs (Intel Xeon).", "r²SCAN+rVV10 single point (14 atoms, 100 k-points, spin-polarised): 55 s on 16 vCPUs (Intel Xeon).", "Together these used 27 vCPU-minutes."]}}